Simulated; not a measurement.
{"formula": "SrMo3O6(PO4)2", "space_group": "P2_1/m", "property": "band gap and magnetic moments under pressure", "method": {"name": "r²SCAN+U (U = 2.7 eV on Mo), from cells of slightly less and more volume with the shape and atoms relaxed, at 0 K", "program": "dft", "known_error": "In our tests of r²SCAN on nine mostly stiff crystals without moments, the gap's dE/d ln V was on average 1.0 eV from the measured one and its dE/dP 7 meV per GPa, though a soft crystal's error per GPa can be many times that, and those tests say nothing of a magnet's slopes."}, "notes": ["The remaining notes are on the crystal's structure and ground state.", "The gap in r²SCAN+U may be too narrow, but a U on Mo or W can also open a gap in a crystal that is really a metal.", "r²SCAN+U can choose the wrong magnetic order, or give one to a crystal that really has none.", "A U can give moments to a compound with one d electron that really has none, as it does the metal SrVO₃, and VO₂, whose ions really pair."], "caution": "Some of these results are doubtful; see the notes after them.", "structure": {"cell": {"a": 8.36, "b": 6.441, "c": 10.668, "beta": 112.74}, "sites": [["Sr", "2e", 0.0111, 0.25, 0.2471], ["Mo", "2e", 0.3352, 0.25, 0.8766], ["Mo", "2e", 0.748, 0.25, 0.5126], ["Mo", "2e", 0.7613, 0.25, 0.8337], ["P", "2e", 0.3431, 0.25, 0.5612], ["P", "2e", 0.3785, 0.25, 0.1998], ["O", "2e", 0.2742, 0.25, 0.6739], ["O", "2e", 0.4377, 0.25, 0.0805], ["O", "2e", 0.5349, 0.25, 0.3331], ["O", "2e", 0.5412, 0.25, 0.6149], ["O", "2e", 0.5589, 0.25, 0.8848], ["O", "2e", 0.8717, 0.25, 0.7029], ["O", "2e", 0.8944, 0.25, 0.4392], ["O", "2e", 0.9289, 0.25, 0.9854], ["O", "4f", 0.2154, 0.0269, 0.861], ["O", "4f", 0.2594, 0.0637, 0.1921], ["O", "4f", 0.2648, 0.0633, 0.4664]], "relaxed_in": "r²SCAN+U (U = 2.7 eV on Mo)", "starting_structure": "a measured one from the Crystallography Open Database"}, "values": {"gap_slope_with_pressure_meV_per_GPa": -28.2, "gap_slope_with_log_volume_eV": 1.97, "least_direct_gap_slope_with_log_volume_eV": 2.0, "log_moment_slope_with_log_volume": 0.22, "hydrostatic_bulk_modulus_GPa": 69.8}, "ground_state": {"method": "r²SCAN+U", "program": "dft", "energy_above_hull_meV_per_atom": 1, "band_gap_eV": 1.93, "magnetic_order": "ferrimagnetic"}, "notes_on_the_results": {"notes": ["With 2% less and more volume (steps of 0.02 in ln V), and the shape and atoms relaxed, in the same magnetic order, the pressure changes by +1.47 and −1.32 GPa, which is a bulk modulus of 69.8 GPa. Each 1% of volume changes a by 0.58%, b by 0.23% and c by 0.19%, and the angles too.", "The r²SCAN+U gap changes by −40 meV when squeezed and by +39 meV when stretched, so dE/d ln V is 1.97 eV and dE/dP is −28.2 meV per GPa.", "The least direct gap changes by −40 meV when squeezed and by +40 meV when stretched, so its dE/d ln V is 2.00 eV and its dE/dP is −28.7 meV per GPa.", "The integral of the spin density's size, which is 0.11 μB per atom, changes by −0.46% when squeezed and by +0.43% when stretched, so d ln m/d ln V is 0.22.", "Its elastic constants didn't settle whether the structure is mechanically stable, and these results are for it with its symmetry kept.", "The remaining notes are on the crystal's structure and ground state.", "Its opposed Mo moments are equal, as in an antiferromagnet, and it counts as ferrimagnetic only because no symmetry relates their sites.", "A U works against bonds between atoms of Mo or W, and favours moments in their place: in our tests with r²SCAN, it removed the pairs of MoO₂'s measured structure, and took the real La₂Mo₂O₇ from 9 to 67 meV per atom above the hull. Here such atoms have moments and lie near enough to bond, so those moments, the structure and any gap may be false, and the crystal may seem more stable than it is."]}, "run_times": {"this_property": ["r²SCAN+U relaxation in a fixed cell, 7 runs (40 atoms, 72 k-points, spin-polarised): from 80 s (4 steps) to 2.9 min (8 steps) on 16 vCPUs (AMD EPYC), summing to 16 min.", "r²SCAN+U single point with band energies, 3 runs (40 atoms, 72 k-points, bands at 43 k-points, spin-polarised): 56 to 72 s each on 16 vCPUs (AMD EPYC), summing to 3.1 min.", "Together these used 5.1 vCPU-hours."]}}